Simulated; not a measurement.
{"material": "amorphous SiO₂/largely crystalline HfO₂ with an oxide layer of Ag", "family": "dipole layers between amorphous silica and largely crystalline hafnia", "design": {"dopant": "Ag", "codopant": null, "share": 50}, "added_cations_1e14_per_cm2": {"Ag": 7.26}, "method": "Learned potentials made this structure. NEP89 quenched the two films, and PET-MAD relaxed them, and then, with every mass set to 25 u, melted the middle of the stack at 5000 K, held it at 3200 K for 4.5 ps, cooled it to 1400 K in 9 ps and then to 100 K, and relaxed it. r²SCAN at 500 eV (PAW, Γ point, dipole correction) then relaxed it for up to 12 steps, towards 0.12 eV/Å. Atoms tagged 0 stayed where the potentials put them, and those tagged 2 moved as one body. The undoped stacks' and crystalline oxides' values were calculated beforehand in the DFT code, with the same PAW files. A threshold shift is the vacuum step of a blank, which is the same stack with a layer of HfO₂, less this stack's.", "check_against_measurements": "This method missed its check: for six elements, differences between mean shifts were 0.32 V off, where 0.25 was allowed and predicting no change gives 0.44. That supports a large change's direction, and not its size. The other quantities are unchecked. No measured shift was compared for Ag.", "limits": "There is no silicon channel, gate metal or fixed charge, and the layer was put at the interface by hand. The potentials have no explicit long-range electrostatics. PET-MAD's energies favour large dipoles more than r²SCAN's do, so it probably exaggerates differences between layers. The slab's free faces can set its gap. The melt's height is fixed by an assumed volume for each oxide, which the added thickness mostly repeats.", "note": "This is one small glass. Its step scatters from glass to glass by 0.6 to 1.2 V, depending on the layer, so only the mean of many is a prediction. A state's shares are as the DFT code divides it among the atoms, and another division would give other shares.", "zero_of_the_shifts": "The blank only adds HfO₂ to HfO₂, which should shift nothing, yet its vacuum step lies 0.26 ± 0.05 V from that of the stack with no layer, for an unknown cause. So the zero of these shifts is unsure by about that much, and those from the blank were mostly more negative than the measured ones.", "threshold_shift_of_all_cells_V": {"mean": -0.943, "standard_error": 0.082, "cells": 121, "mean_from_the_stack_with_no_layer": -0.669}, "r2SCAN": {"vacuum_step_hafnia_less_silica_eV": -0.899, "slab_gap_eV": 0.632, "highest_filled_state_shares": {"O": 0.38, "Si": 0.01, "Hf": 0.02, "Ag": 0.59}, "lowest_empty_state_shares": {"O": 0.3, "Si": 0.02, "Hf": 0.02, "Ag": 0.67}, "threshold_shift_V": -0.791, "largest_force_left_eV_per_angstrom": 0.207, "dopants": {"Ag": {"effective_coordination_number": 2.09, "oxygen_bond_angstrom": 2.217, "share_of_its_oxygens_on_Si": 0.5, "share_of_its_oxygens_on_Hf": 0.58}}, "Si_O_Si_bridges": 44, "oxygens_on_one_Si": 8, "O_O_bonds": 0}, "structure_from_the_learned_potentials": {"cell_angstrom": [10.5, 10.5, 28.0], "elements": "O O O O O O O O O Si O O Si Si O Si Si Si O O O O O O O Si O O O O O Si O O O O O O O O O O Si Si Si O Si O O O Si O O O Si Si O O Si Si Si O Si O Si Si O O Si O Si Si O Hf O O O O O O O Hf Hf O O O Hf Hf O Hf O O O Hf Hf O Hf O O O Hf O O O O O O Hf O O O O Hf O O Hf O Hf Hf O O O O Hf O Hf O O O O O Hf O Hf Hf O Hf Hf O Hf O Hf O O O Ag Ag Ag Ag O Ag Ag O Ag Ag O", "tags": "100100010010101110101101110110001101111000110010000000101110111110110000222121121221112121122211111112121211212221111122122112111222221221222122111111111111", "positions_angstrom": [[2.764, 2.216, 10.044], [7.977, 2.748, 6.731], [0.426, 9.484, 7.314], [3.03, 7.822, 11.39], [2.584, 2.646, 5.604], [4.185, 0.449, 6.065], [9.515, 9.741, 5.127], [2.109, 4.726, 12.378], [2.039, 4.202, 7.63], [7.746, 1.691, 7.927], [0.83, 9.518, 11.695], [6.371, 1.012, 7.47], [2.084, 0.949, 9.33], [0.568, 9.525, 5.687], [4.089, 2.174, 12.245], [5.257, 4.991, 9.556], [1.151, 5.309, 11.273], [9.56, 9.828, 8.101], [7.125, 10.199, 9.851], [1.297, 8.131, 5.19], [8.49, 6.039, 10.053], [2.629, 9.99, 9.87], [8.597, 4.931, 5.49], [8.231, 5.055, 12.524], [7.668, 2.153, 9.502], [4.269, 2.185, 10.641], [0.085, 3.268, 6.102], [5.176, 7.642, 12.931], [5.242, 6.108, 10.777], [8.351, 9.051, 7.346], [9.152, 0.88, 7.931], [5.559, 10.349, 6.723], [1.913, 1.602, 13.842], [1.742, 5.688, 9.81], [2.138, 6.81, 7.366], [0.56, 0.966, 9.846], [9.741, 9.256, 9.591], [4.897, 0.846, 9.927], [4.39, 0.978, 14.522], [9.245, 4.48, 8.074], [2.243, 1.184, 7.756], [7.773, 6.522, 7.441], [9.264, 5.462, 11.371], [4.657, 7.5, 11.398], [9.147, 3.828, 6.565], [1.614, 5.299, 5.307], [3.369, 1.146, 13.29], [8.038, 7.598, 5.104], [1.598, 0.23, 5.354], [6.657, 4.666, 8.701], [1.607, 3.85, 6.112], [4.051, 5.562, 8.624], [10.165, 6.702, 6.47], [6.602, 9.758, 5.583], [7.628, 1.021, 10.7], [1.216, 6.734, 6.03], [3.222, 10.235, 12.466], [6.798, 1.499, 11.982], [5.554, 9.9, 9.5], [2.69, 1.112, 6.187], [4.615, 7.704, 14.485], [0.033, 6.472, 11.716], [10.319, 10.29, 10.69], [5.217, 8.704, 10.499], [2.434, 9.343, 11.375], [8.066, 5.465, 8.621], [4.976, 3.553, 10.22], [9.078, 0.56, 11.375], [8.619, 6.443, 6.068], [5.19, 9.317, 7.955], [2.451, 5.576, 8.378], [8.099, 9.102, 5.734], [5.561, 3.953, 21.078], [4.091, 7.454, 22.466], [2.796, 2.207, 22.841], [0.236, 9.525, 15.403], [5.238, 9.203, 22.891], [6.878, 5.652, 19.26], [8.188, 9.939, 17.001], [8.091, 3.955, 20.888], [4.7, 3.617, 15.881], [6.678, 5.703, 21.369], [1.427, 2.206, 21.366], [3.769, 2.193, 18.154], [7.166, 4.276, 16.942], [8.07, 8.77, 14.346], [1.428, 9.205, 21.364], [0.43, 6.154, 17.437], [10.489, 2.203, 22.892], [2.767, 0.455, 18.778], [4.251, 9.462, 18.62], [2.797, 9.208, 22.838], [2.795, 5.709, 22.84], [4.091, 0.453, 22.468], [7.997, 3.879, 18.69], [2.797, 0.253, 16.687], [4.582, 1.711, 16.371], [1.349, 4.293, 17.14], [9.388, 5.413, 18.554], [3.035, 8.114, 14.43], [5.936, 8.971, 17.32], [2.841, 7.455, 20.881], [10.086, 6.619, 15.747], [5.236, 5.703, 22.891], [4.861, 7.256, 17.734], [8.046, 5.706, 22.845], [6.768, 2.298, 19.309], [2.58, 3.872, 18.693], [0.311, 3.956, 21.079], [7.056, 9.117, 19.195], [0.312, 7.456, 21.078], [10.49, 9.205, 22.891], [9.342, 7.455, 22.471], [8.966, 2.188, 17.993], [1.569, 2.1, 19.297], [5.463, 5.355, 16.874], [9.869, 7.892, 18.028], [9.089, 8.416, 15.976], [4.09, 3.953, 22.469], [8.091, 0.455, 20.887], [1.776, 9.213, 19.25], [8.047, 2.207, 22.846], [8.093, 7.454, 20.887], [2.069, 9.096, 15.805], [1.769, 5.859, 19.216], [6.679, 2.205, 21.371], [4.891, 6.232, 15.115], [7.331, 7.402, 16.992], [4.175, 4.903, 18.281], [2.841, 0.455, 20.882], [5.563, 0.455, 21.079], [9.344, 0.454, 22.47], [0.312, 0.455, 21.075], [1.426, 5.707, 21.365], [3.181, 7.64, 18.801], [5.238, 2.204, 22.896], [6.679, 9.205, 21.368], [7.757, 0.682, 18.523], [5.565, 7.454, 21.078], [9.341, 3.954, 22.473], [8.047, 9.207, 22.844], [8.191, 7.204, 18.811], [2.839, 3.955, 20.885], [10.488, 5.705, 22.894], [6.024, 0.656, 17.274], [3.535, 4.422, 14.011], [7.158, 10.472, 13.515], [9.036, 3.062, 15.781], [7.914, 6.902, 13.483], [2.048, 7.577, 17.108], [9.826, 0.856, 14.352], [8.088, 2.904, 13.231], [5.297, 8.848, 15.424], [0.316, 3.149, 13.068], [1.445, 2.899, 15.541], [10.339, 4.22, 11.015]]}, "structure_after_r2SCAN": {"cell_angstrom": [10.5, 10.5, 28.0], "elements": "O O O O O O O O O Si O O Si Si O Si Si Si O O O O O O O Si O O O O O Si O O O O O O O O O O Si Si Si O Si O O O Si O O O Si Si O O Si Si Si O Si O Si Si O O Si O Si Si O Hf O O O O O O O Hf Hf O O O Hf Hf O Hf O O O Hf Hf O Hf O O O Hf O O O O O O Hf O O O O Hf O O Hf O Hf Hf O O O O Hf O Hf O O O O O Hf O Hf Hf O Hf Hf O Hf O Hf O O O Ag Ag Ag Ag O Ag Ag O Ag Ag O", "tags": "100100010010101110101101110110001101111000110010000000101110111110110000222121121221112121122211111112121211212221111122122112111222221221222122111111111111", "positions_angstrom": [[2.718, 2.153, 10.063], [7.977, 2.748, 6.731], [0.426, 9.484, 7.314], [3.016, 7.72, 11.206], [2.584, 2.646, 5.604], [4.185, 0.449, 6.065], [9.515, 9.741, 5.127], [2.255, 4.69, 12.202], [2.039, 4.202, 7.63], [7.746, 1.691, 7.927], [0.829, 9.43, 11.643], [6.371, 1.012, 7.47], [2.056, 0.899, 9.307], [0.568, 9.525, 5.687], [4.084, 2.075, 12.194], [5.253, 4.956, 9.533], [1.181, 5.304, 11.248], [9.56, 9.828, 8.101], [7.123, 10.177, 9.849], [1.297, 8.131, 5.19], [8.504, 5.991, 10.077], [2.599, 9.927, 9.79], [8.597, 4.931, 5.49], [8.269, 5.072, 12.577], [7.675, 2.142, 9.508], [4.246, 2.141, 10.594], [0.085, 3.268, 6.102], [5.068, 7.55, 12.889], [5.282, 6.053, 10.756], [8.351, 9.051, 7.346], [9.152, 0.88, 7.931], [5.559, 10.349, 6.723], [1.868, 1.399, 13.681], [1.659, 5.7, 9.756], [2.138, 6.81, 7.366], [0.537, 0.917, 9.85], [9.714, 9.213, 9.577], [4.88, 0.804, 9.896], [4.37, 0.797, 14.4], [9.245, 4.48, 8.074], [2.243, 1.184, 7.756], [7.773, 6.522, 7.441], [9.289, 5.445, 11.402], [4.639, 7.432, 11.328], [9.147, 3.828, 6.565], [1.614, 5.299, 5.307], [3.376, 0.993, 13.176], [8.038, 7.598, 5.104], [1.598, 0.23, 5.354], [6.657, 4.666, 8.701], [1.607, 3.85, 6.112], [4.051, 5.562, 8.624], [10.165, 6.702, 6.47], [6.602, 9.758, 5.583], [7.636, 0.994, 10.68], [1.216, 6.734, 6.03], [3.24, 10.08, 12.368], [6.799, 1.497, 11.958], [5.556, 9.864, 9.494], [2.69, 1.112, 6.187], [4.277, 7.431, 14.33], [0.062, 6.439, 11.732], [10.303, 10.224, 10.68], [5.248, 8.661, 10.495], [2.416, 9.231, 11.267], [8.066, 5.465, 8.621], [4.948, 3.502, 10.157], [9.072, 0.513, 11.369], [8.619, 6.443, 6.068], [5.19, 9.317, 7.955], [2.451, 5.576, 8.378], [8.099, 9.102, 5.734], [5.221, 3.8, 20.803], [3.752, 7.3, 22.191], [2.456, 2.053, 22.566], [0.176, 9.303, 15.071], [4.898, 9.05, 22.616], [6.545, 5.513, 18.915], [8.528, 10.084, 16.867], [7.751, 3.801, 20.613], [4.491, 3.39, 15.76], [6.338, 5.55, 21.094], [1.087, 2.053, 21.091], [3.502, 1.962, 18.015], [6.97, 4.107, 16.677], [7.667, 8.823, 14.385], [1.088, 9.052, 21.088], [0.127, 6.0, 17.141], [10.149, 2.05, 22.617], [2.35, 0.298, 18.499], [3.882, 9.291, 18.43], [2.457, 9.054, 22.563], [2.455, 5.556, 22.565], [3.751, 0.3, 22.193], [7.749, 3.715, 18.471], [2.578, 0.113, 16.419], [4.394, 1.495, 16.279], [1.063, 4.126, 16.814], [9.108, 5.278, 18.298], [2.681, 7.61, 14.052], [5.479, 8.754, 17.203], [2.502, 7.302, 20.606], [9.734, 6.504, 15.494], [4.896, 5.549, 22.616], [4.528, 7.015, 17.636], [7.706, 5.553, 22.57], [6.498, 2.139, 19.013], [2.269, 3.683, 18.446], [-0.029, 3.802, 20.804], [6.777, 8.99, 18.904], [-0.028, 7.302, 20.803], [10.15, 9.052, 22.616], [9.002, 7.301, 22.196], [8.786, 2.114, 17.857], [1.207, 1.944, 19.0], [5.245, 5.143, 16.789], [9.614, 7.732, 17.794], [8.963, 8.425, 15.84], [3.75, 3.799, 22.194], [7.752, 0.301, 20.612], [1.397, 9.046, 18.978], [7.708, 2.053, 22.571], [7.753, 7.3, 20.612], [2.022, 8.873, 15.444], [1.472, 5.694, 18.908], [6.339, 2.052, 21.096], [4.76, 6.045, 15.004], [7.063, 7.455, 16.768], [3.917, 4.592, 18.092], [2.501, 0.302, 20.607], [5.223, 0.302, 20.804], [9.004, 0.3, 22.195], [-0.027, 0.301, 20.8], [1.087, 5.553, 21.09], [2.783, 7.486, 18.567], [4.898, 2.05, 22.621], [6.339, 9.051, 21.093], [7.578, 0.511, 18.306], [5.225, 7.3, 20.803], [9.001, 3.801, 22.198], [7.707, 9.054, 22.569], [7.911, 7.052, 18.55], [2.499, 3.802, 20.61], [10.149, 5.552, 22.618], [5.896, 0.356, 17.004], [3.406, 4.229, 13.962], [7.102, 10.538, 13.468], [8.895, 2.976, 15.729], [7.681, 6.923, 13.469], [1.767, 7.432, 16.797], [9.723, 0.738, 14.33], [8.013, 2.976, 13.074], [4.504, 8.67, 15.389], [0.62, 2.652, 12.437], [1.309, 2.786, 15.24], [10.354, 4.183, 11.053]]}, "run_times": ["melt and quench of 2 cells with the learned potential PET-MAD, 64 runs (156 atoms): 2,082 to 5,046 s each on 4 vCPUs (AMD EPYC, Intel Xeon).", "r²SCAN relaxation, 124 runs (156 atoms): 103 to 966 s each on 16 vCPUs (AMD EPYC, Intel Xeon).", "HSE06 single point, 4 runs (156 atoms): 426 to 676 s each on 16 vCPUs (AMD EPYC, Intel Xeon)."]}